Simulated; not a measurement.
{"formula": "Tm4O4(BO3)Cl", "space_group": "P2_1/c", "property": "point defect", "of": {"defect": "Tm vacancy", "site": ["Tm", "4e", 0.3178, 0.6147, 0.7778]}, "method": {"name": "r²SCAN supercell at one k-point, searched from several starting structures in PBEsol, corrected for its size, and set against HSE06's band edges", "program": "VASP 6.6.1, with our DFT code for the band edges and the permittivity, and pydefect 0.10.1 for the correction"}, "notes": ["The remaining notes are on the crystal's structure and ground state.", "Tm is calculated as trivalent, with its 4f electrons held in the core, so their moment and levels are left out. Its PAW file is pslibrary's, regenerated with an added f projector that was set by agreement with VASP.", "Tm's empty 4f level may really lie below the conduction band, and narrow the gap.", "The gap in r²SCAN is usually too narrow, unless a real 4f level lies inside it."], "caution": "Some of these results are doubtful; see the notes after them.", "values": {"stable_charges": null, "transition_levels": null, "formation_energy_with_fermi_level_at_valence_band_top_eV": null, "formation_energy_with_fermi_level_in_mid_gap_eV": null}, "structure": {"cell": {"a": 8.403, "b": 7.875, "c": 11.953, "beta": 118.92}, "sites": [["Tm", "4e", 0.0677, 0.1403, 0.4184], ["Tm", "4e", 0.0722, 0.6169, 0.4067], ["Tm", "4e", 0.295, 0.1239, 0.7768], ["Tm", "4e", 0.3178, 0.6147, 0.7778], ["B", "4e", 0.3701, 0.1317, 0.0859], ["O", "4e", 0.04, 0.1226, 0.5971], ["O", "4e", 0.0765, 0.6205, 0.5928], ["O", "4e", 0.1809, 0.1176, 0.2825], ["O", "4e", 0.1874, 0.6374, 0.2716], ["O", "4e", 0.2705, 0.1091, 0.9559], ["O", "4e", 0.3869, 0.2072, 0.6334], ["O", "4e", 0.4415, 0.5022, 0.6674], ["Cl", "4e", 0.3802, 0.6552, 0.0293]], "relaxed_in": "r²SCAN", "starting_structure": "a calculated one from the Materials Project"}, "ground_state": {"method": "r²SCAN", "program": "our DFT code", "energy_above_hull_meV_per_atom": 2, "magnetic_order_without_4f_moments": "none"}, "notes_on_the_results": {"notes": ["Charges from +3 to −3 were calculated, in a supercell of 104 atoms whose images lie 11.5 Å apart. There, at one mean-value k-point, away from Γ, VASP relaxed 70 defect structures with PBEsol, and then, with r²SCAN, the best at each charge that the defect held. A relaxation stops, often at its first step in the second functional, once it is predicted to gain under 4 meV more in the first or 8 meV in the second, and that gain is counted. One that runs out of steps may have up to 50 meV left. The size correction (after Kumagai and Oba) uses a static permittivity of 9.2 to 12.7 by axis. Of three sites it is on the one that is lowest at a charge of −3, by 0.06 and 0.46 eV in PBEsol. Its other charges were started only there, and on another site its levels may differ. Of the four sites that Tm has, only three were calculated.", "The band edges are HSE06's, by our DFT code, 6.5 eV apart. Aligned by the mean electrostatic potential, HSE06's valence-band top lies 0.73 eV below r²SCAN's, and its conduction-band bottom 0.27 eV above r²SCAN's, whose gap is 5.53 eV with the supercell's settings. The 4f electrons of Tm are held in the core, so any band edge, level or trapping that they would bring is left out. Unless it is said below, a deep level stays put while those edges move, so its depth changes by that edge's shift.", "The defect's levels aren't settled, since at a charge of −1 a run didn't finish or didn't settle.", "The study goes on without counting those runs of the defect, so none of the numbers below is settled. As the Fermi level rises through the gap, the defect's charge goes from +3 to +1, then −1, then −2, then −3. (+3/+1) lies 0.92 eV above the valence-band top and 5.61 eV below the conduction-band bottom. It takes more than one electron at once (negative U), and there the charge +2 lies 0.34 eV higher. (+1/−1) lies 1.86 eV above the valence-band top and 4.67 eV below the conduction-band bottom. It takes more than one electron at once, but there the charge 0 lies 0.03 eV higher, so near that a negative U isn't shown. (−1/−2) lies 1.89 eV above the valence-band top and 4.65 eV below the conduction-band bottom. (−2/−3) lies 2.19 eV above the valence-band top and 4.34 eV below the conduction-band bottom.", "At a charge of −3, its 5 nearest O (at first 2.16 to 2.30 Å away) move about 0.3 Å outwards. At a charge of −2, with one unpaired electron and 64% of the atoms' spin on one O, its 5 nearest O (at first 2.16 to 2.30 Å away) move by 0.1 to 0.4 Å outwards. At a charge of −1, one O atom nearby moves 1.0 Å, and then has 1 O at 1.51 Å, while one other O atom moves 0.5 Å. At a charge of +1, one Cl atom nearby moves 3.2 Å, into the empty site, and then has 2 O at 1.61 Å. At a charge of +3, one Cl atom nearby moves 2.9 Å, into the empty site, and then has 3 O at 1.47 to 1.56 Å.", "Formation energy, not settled: 1.58 eV with the Fermi level in mid-gap (1.73 eV at the valence-band top and −8.22 eV at the conduction-band bottom), under the conditions of growth that favour the defect most, with a chemical potential, counted from the element at 0 K, of −8.00 eV for Tm, in equilibrium with Cl₂ gas at 1000 K and 1 bar, solid Tm₂O₃ from the Materials Project and solid TmOCl from the Materials Project. Under the conditions that favour it least, it costs 4.99 eV more. Where the energy is below zero, the defect would form until it had moved the Fermi level. The competing phases have Tm only as trivalent, so a real phase with another valence could raise the defect's least cost. These energies put the crystal 2 meV per atom above its competing phases of other formulas, which is within the functional's error, so it is taken as level with them, which narrows the chemical potentials' range or fixes them.", "At a charge of −2 the defect can capture an electron from the conduction-band bottom, which frees 4.34 eV. Its luminescence isn't settled, since its levels aren't, so these numbers are only for information. The atoms then move, by 3.3 amu^½ Å in mass-weighted distance, and give 1.25 eV to phonons, so the emission peaks at 3.09 eV. Of that relaxation, 0.32 eV is the correction for the cell's size, mostly for the ions' polarisation beyond it. The motion and its forces are only those within the cell. By the forces that set off that motion, the phonons' mean energy is 49 meV, and so the Huang–Rhys factor is 26. That makes the band 0.58 eV wide at half its height in the cold, and 0.68 eV at 300 K. The two states' parabolas cross 1.9 eV up, which is the classical barrier to capture without light. Any error in HSE06's gap passes into these energies.", "At a charge of −1 at least one starting structure didn't settle, or rearranged the whole cell, and is left out. At a charge of −1 or above, the vacancy's holes can bond the anions around it in many ways. So further starting structures brought those anions together, or moved one towards the empty site. The most promising new structures, if any, were also relaxed in r²SCAN, and count where it finds them clearly lower. A still lower one isn't ruled out.", "At a charge of +3 it has in effect become Cl on Tm's site beside a vacancy of Cl. No barrier to that change was calculated, so a plain vacancy may persist, with other levels. Only the nearest neighbours are listed, so longer bonds may be left out."], "on_the_method": {"known_error": "This sort of defect wasn't checked systematically, but donors' levels deeper than 0.1 eV were 0.4 eV from measured ones on average, and anion vacancies' 0.6 eV; formation energies were 0.5 eV off for Schottky and Frenkel pairs, nearly all in halides, and a like calculation of neutral oxygen vacancies was 0.8 eV off."}}, "run_times": {"this_property": ["Our DFT code, r²SCAN single point (52 atoms, 18 k-points): 16 s on 16 vCPUs (AMD EPYC).", "Our DFT code, HSE06 single point with band energies (52 atoms, 12 k-points, bands at 1 k-point): 3.5 min on 32 vCPUs (AMD EPYC).", "Our DFT code, r²SCAN single point with band energies (52 atoms, 30 k-points, bands at 4 k-points): 17 s on 16 vCPUs (AMD EPYC).", "Our DFT code, r²SCAN DFPT Γ-point phonons, permittivity and Born charges with their ground state (52 atoms, 18 k-points, 32-point k-mesh for the field's response in a reduced basis): 62 min on 16 vCPUs (AMD EPYC).", "pydefect, finite-size charge corrections, 77 runs: 2 to 3 s each on 4 vCPUs, summing to 2.9 min.", "Its runs, timed or not, include those on the perfect crystal, and any on an element, but not those behind its hull of competing phases."]}}